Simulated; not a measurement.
{"formula": "GeAs4Te7", "space_group": "P-3m1", "property": "Seebeck coefficient against doping and temperature", "of": {"carriers": "holes"}, "method": {"name": "Boltzmann equation at a constant relaxation time, on r²SCAN's bands with spin–orbit coupling and without rVV10", "program": "The DFT code and BoltzTraP2 26.3.1", "known_error": "In our tests on six undoped semimetals at 300 K, it had the wrong sign in four, and missed the measured coefficients by 9 to 177 μV/K. In later tests with the DFT code on ScAs and WSi₂, whose bands overlap by over 1 eV, it had the right signs, and missed their small coefficients by up to 7 μV/K. In our tests on 18 doped crystals with gaps under 1 eV in r²SCAN, it missed 76 measured coefficients by 24 μV/K in the median, and nine in ten by under 100. Our checks add no k-points between the lines that a note describes, so a value can occasionally be off by several times what they show, above all where many bands cross near an edge, as in a supercell."}, "notes": ["Each mass is that of one parabolic band with as many holes and the same conductivity or Seebeck coefficient. Those are of the holes alone, and count the undoped crystal's own among them. The Seebeck mass is null where no such band was found.", "The values without an axis are for grains of all orientations side by side.", "While one sign of carrier conducts, the coefficient depends on how the relaxation time changes with energy, and not on its length. The second set of values has scattering in proportion to the density of states, which in doped crystals missed measurements by more, nearly always falling short, and sometimes had the wrong sign.", "The highest power factor is sought among the dopings of 10¹⁷ to 10²¹ per cm³ that give the coefficient the carriers' own sign, and leave the Fermi level within 0.5 eV of the gap.", "Doping only moves the Fermi level in the static crystal's bands, which is crude at 10²¹ per cm³. Phonon drag and polarons are left out, and whether the crystal can be so doped or so heated isn't calculated.", "The remaining notes are on the crystal's structure and ground state.", "The ground state's two gaps alone don't show whether spin–orbit coupling has inverted the bands.", "With spin–orbit coupling a gap in r²SCAN+rVV10 is usually too narrow, unless the bands are inverted, so it needn't be nearer the real one than the gap without."], "caution": "Some of these results are doubtful; see the notes after them.", "structure": {"cell": {"a": 4.076, "c": 23.176}, "sites": [["Ge", "1a", 0, 0, 0], ["As", "2d", "1/3", "2/3", 0.1556], ["As", "2d", "1/3", "2/3", 0.421], ["Te", "1b", 0, 0, 0.5], ["Te", "2c", 0, 0, 0.223], ["Te", "2d", "1/3", "2/3", 0.6472], ["Te", "2d", "1/3", "2/3", 0.9247]], "relaxed_in": "r²SCAN+rVV10", "starting_structure": "a calculated one from the Materials Project"}, "values": {"net_doping_per_cm3": [1e+18, 1e+19, 1e+20, 1e+21], "seebeck_coefficient_microvolt_per_K": {"300 K": [320, 255, 115, -4], "600 K": [48, 158, 183, 40], "900 K": [-2, 24, 156, 85]}, "seebeck_coefficient_with_scattering_by_density_of_states_microvolt_per_K": {"300 K": [48, 157, 28, null], "600 K": [-61, -12, 77, null], "900 K": [-37, -30, 33, 11]}, "seebeck_coefficient_by_axis_microvolt_per_K": {"a": {"300 K": [281, 256, 117, 1], "600 K": [1, 121, 185, 47], "900 K": [-32, -7, 145, 91]}, "c": {"300 K": [419, 255, 111, null], "600 K": [232, 270, 178, null], "900 K": [null, null, 187, null]}}, "conductivity_over_relaxation_time_1e18_per_ohm_m_s": {"300 K": [0.23, 1.6, 12, 40], "600 K": [1.7, 2.0, 8.5, 36], "900 K": [5.1, 5.1, 7.6, 33]}, "conductivity_over_relaxation_time_by_axis_1e18_per_ohm_m_s": {"a": {"300 K": [0.25, 1.7, 13, 44], "600 K": [2.0, 2.2, 8.9, 40], "900 K": [6.1, 6.1, 8.3, 37]}, "c": {"300 K": [0.19, 1.6, 12, null], "600 K": [1.0, 1.5, 7.7, null], "900 K": [null, 3.2, 6.1, null]}}, "undoped_seebeck_coefficient_microvolt_per_K": {"300 K": 70, "600 K": 33, "900 K": -4}, "undoped_seebeck_coefficient_with_scattering_by_density_of_states_microvolt_per_K": {"300 K": -159, "600 K": -65, "900 K": -38}, "undoped_seebeck_coefficient_by_axis_microvolt_per_K": {"a": {"300 K": -8, "600 K": -14, "900 K": -34}, "c": {"300 K": 443, "600 K": 223, "900 K": null}}, "undoped_conductivity_over_relaxation_time_1e18_per_ohm_m_s": {"300 K": 0.15, "600 K": 1.7, "900 K": 5.1}, "undoped_conductivity_over_relaxation_time_by_axis_1e18_per_ohm_m_s": {"a": {"300 K": 0.19, "600 K": 2.0, "900 K": 6.1}, "c": {"300 K": 0.079, "600 K": 1.0, "900 K": null}}, "undoped_carriers_of_each_sign_per_cm3": {"300 K": 4.4e+17, "600 K": 8.8e+18, "900 K": 3.9e+19}, "fermi_level_below_the_valence_band_top_eV": {"300 K": [-0.06, 0.0, 0.09, 0.24], "600 K": [-0.1, -0.07, 0.04, 0.23], "900 K": [-0.11, -0.1, -0.02, 0.21]}, "conductivity_mass_in_electron_masses": {"300 K": [0.16, 0.17, 0.23, 0.7], "600 K": [0.28, 0.29, 0.34, 0.79], "900 K": [0.44, 0.45, 0.48, 0.85]}, "seebeck_mass_in_electron_masses": {"300 K": [0.69, 0.72, 0.92, null], "600 K": [0.9, 0.9, 0.94, 0.67], "900 K": [0.98, 0.98, 0.99, 1.0]}, "highest_power_factor_over_relaxation_time_1e10_W_per_m_K2_s": {"300 K": 16, "600 K": 29, "900 K": 33}, "doping_at_that_power_factor_per_cm3": {"300 K": 9e+19, "600 K": 1e+20, "900 K": 3e+20}, "seebeck_coefficient_at_that_power_factor_microvolt_per_K": {"300 K": 119, "600 K": 161, "900 K": 141}, "gap_of_these_bands_eV": 0.13}, "ground_state": {"method": "r²SCAN+rVV10", "program": "dft", "energy_above_hull_meV_per_atom": 21, "magnetic_order": "none"}, "notes_on_the_results": {"notes": ["The undoped crystal's own electrons and holes change the coefficient by 10 μV/K or more up to 10¹⁸ per cm³ at 300 K, up to 10¹⁹ at 600 K and up to 10²⁰ at 900 K, and the second set's often at heavier doping and lower temperature too. Those values, of which some even have their sign reversed, hang on the gap, and on giving electrons and holes the same relaxation time. r²SCAN usually makes a gap too narrow.", "The bands have a gap of 0.13 eV, against a gap of 0.33 eV without spin–orbit coupling. A narrow gap or an overlap can change much with the method, and these results with it.", "The sums count the calculated bands' states within 1.2 eV of the band edges, with BoltzTraP2's limit on the Fermi function's argument (fd._FD_XMAX) set to 60. For the second set, our script finds the mean squared velocity at each energy in bins of 0.005 meV, on up to eight randomly shifted k-meshes.", "BoltzTraP2 interpolated the bands from 1,394 k-points that symmetry leaves distinct, and misses further points near the edges by about 2 meV. The crystal's lattice planes lie up to 23.2 Å apart, so each k-point near a band edge was put on a line of 16 across the zone, at right angles to those planes. As a check, the sums were repeated with lines of half as many, and with a Fourier series that is smoother from one line to the next, and on a coarser mesh of the interpolated bands, each time with other random shifts. That changes the given tables of Seebeck coefficients and conductivities by 5% or less, with a coefficient's size taken as at least 86 μV/K and at most 500. Any that it changes by over 5%, or doesn't give, is null, as is an axis's coefficient wherever its conductivity is. So is any mass or power factor that rests on one, or itself changes by over 10%, or whose best doping isn't settled.", "The undoped values hang on the gap, and the coefficient above all on the assumption that electrons and holes have the same relaxation time. At 300 and 600 K the two sets disagree even in its sign, so the bands alone don't settle it.", "The remaining notes are on the crystal's structure and ground state.", "In r²SCAN+rVV10, a gap as narrow as this crystal's is often half the real one, or less."]}, "run_times": {"this_property": ["r²SCAN single point, 2 runs (12 atoms): 7 s (36 k-points) and 11 s (144 k-points) on 4 vCPUs (AMD EPYC).", "r²SCAN single point with band energies, 4 runs (12 atoms, 144 k-points): from 9 s (bands at 85 k-points) to 16 s (bands at 107 k-points) on 16 vCPUs (AMD EPYC), summing to 51 s.", "r²SCAN single point with band energies (12 atoms, 144 k-points, bands at 29 k-points): 12 s on 4 vCPUs (AMD EPYC).", "r²SCAN+SOC single point with band energies, 10 runs (12 atoms, 98 k-points): from 19 s (bands at 19 k-points) to 4.8 min (bands at 192 k-points) on 16 vCPUs, summing to 20 min.", "BoltzTraP2, band interpolation and Boltzmann transport, 4 runs (12 atoms, 14 bands): from 42 s (702 irreducible k-points) to 95 s (1,394 irreducible k-points) on 4 vCPUs (AMD EPYC), summing to 5.2 min.", "Together these used 5.9 vCPU-hours."]}}